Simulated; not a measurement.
{"formula": "Tl2PbHfCl8", "space_group": "P2/m", "property": "relaxed structure and formation energy", "method": {"name": "r²SCAN+rVV10", "program": "dft"}, "notes": ["DFT took every step of the relaxation. No distortion of lower symmetry was looked for, except any that an order of spins or orbitals brings, so the crystal may be unstable against one.", "The values with spin–orbit coupling rest on a further run, with no atom moved. All the others leave it out. In our tests on four compounds of Pb, formation energies lay 0.12 eV per atom below measured enthalpies on average without the coupling, and 0.03 below with it.", "The hull is built from a list of measured and predicted phases of these elements, in the same method. Most of those were relaxed by a learned potential and then loosely by DFT, which in a few left the potential's cell as it was.", "In our tests the cohesive energies of 22 transition metals missed by 0.4 eV per atom on average, and a compound carries its elements' errors in proportion.", "Without spin–orbit coupling, which lowers free atoms of Tl, Pb, Bi and Po, the cohesive energy is too high.", "A label such as Cl1 counts that element's sites, in the structure's order.", "The formation energy is relative to hcp Tl, fcc Pb, hcp Hf and Cl₂ molecules.", "Our list of phases has no other structure of this formula, so none was compared.", "The gap of a halide in r²SCAN+rVV10 is typically 25 to 35% too narrow, by our tests.", "With spin–orbit coupling a gap in r²SCAN+rVV10 is usually too narrow, so it needn't be nearer the real one than the gap without."], "caution": "Some of these results are doubtful; see the notes after them.", "structure": {"cell": {"a": 6.03, "b": 8.279, "c": 7.542, "beta": 88.13}, "sites": [["Tl", "2i", 0, 0.2587, 0], ["Pb", "1g", 0.5, 0, 0.5], ["Hf", "1h", 0.5, 0.5, 0.5], ["Cl", "2m", 0.2443, 0, 0.1931], ["Cl", "2n", 0.3197, 0.5, 0.2185], ["Cl", "4o", 0.2465, 0.2866, 0.6144]], "relaxed_in": "r²SCAN+rVV10", "before_relaxation": {"source": "a calculated one from the Alexandria database", "space_group": "P2/m", "cell": {"a": 6.806, "b": 8.464, "c": 7.257, "beta": 91.9}, "sites": [["Tl", "2i", 0, 0.2557, 0], ["Pb", "1g", 0.5, 0, 0.5], ["Hf", "1h", 0.5, 0.5, 0.5], ["Cl", "2m", 0.247, 0, 0.1822], ["Cl", "2n", 0.319, 0.5, 0.2068], ["Cl", "4o", 0.2814, 0.289, 0.6173]]}}, "values": {"formation_energy_eV_per_atom": -1.636, "energy_above_hull_meV_per_atom": 108, "cohesive_energy_eV_per_atom": 3.72, "band_gap_eV": 3.06, "gap_is_direct": false, "least_direct_gap_eV": 3.11, "density_g_per_cm3": 4.76, "volume_Å3_per_atom": 31.36, "magnetic_order": "none", "formation_energy_with_spin_orbit_eV_per_atom": -1.579, "band_gap_with_spin_orbit_eV": 2.79, "least_direct_gap_with_spin_orbit_eV": 2.8, "dimensions_of_bonding": 3, "is_polar": false, "nearest_neighbours_Å": {"Hf–Cl": 2.42, "Pb–Cl": 2.82, "Tl–Cl": 3.0}, "neighbours": {"Tl": "6 Cl (2 at 3.00, 2 at 3.23 and 2 at 3.26 Å) [TlCl₆ octahedron, angles 76 to 106°]", "Pb": "6 Cl (2 at 2.82 and 4 at 2.94 Å) [PbCl₆ octahedron, angles 72 to 108°]", "Hf": "6 Cl (2 at 2.42 and 4 at 2.47 Å) [HfCl₆ octahedron]", "Cl1": "1 Pb at 2.82 Å and 2 Tl at 3.00 Å", "Cl2": "1 Hf at 2.42 Å and 2 Tl at 3.26 Å", "Cl3": "1 Hf at 2.47 Å, 1 Pb at 2.94 Å and 1 Tl at 3.23 Å"}, "shortest_distances_of_other_pairs_Å": {"Tl–Tl": 4.0}, "lowest_mixture_of_other_formulas": [{"formula": "Tl2HfCl6", "space_group": "P2_1/c", "share_of_atoms": 0.75, "formation_energy_eV_per_atom": -1.836, "structure_is_from": "Alexandria"}, {"formula": "PbCl2", "space_group": "Pnma", "share_of_atoms": 0.25, "formation_energy_eV_per_atom": -1.464, "structure_is_from": "the Materials Project"}], "energy_above_that_mixture_meV_per_atom": 108}, "notes_on_the_results": {"notes": ["Through its 6 Cl, Tl shares edges with 2 Tl, and corners with 4 Pb and 4 Hf. Through its 6 Cl, Pb shares edges with 2 Hf, and corners with 8 Tl. Through its 6 Cl, Hf shares edges with 2 Pb, and corners with 8 Tl.", "Started from a learned potential's guess instead, DFT relaxes the crystal into another form, which isn't clearly lower.", "No moments survive from a start with parallel spins.", "The band gap is indirect, from the zone-boundary point k = (0, 0.5, 0) to the zone-boundary point k = (0.5, 0.5, 0). The least direct gap lies at the zone-boundary point k = (0, 0.5, 0). Here k is in the reciprocal axes of the conventional cell."], "on_the_method": {"known_error": "On compounds with a large volume per atom in our tests, it missed measured formation enthalpies by 0.06 eV per atom and volumes by 1.7% on average. Its competing phases and elements may have used any of our builds. Put on one zero, their energies agreed within 0.13 meV per atom in nine of ten, but about one magnetic run in fifty ended in another state."}}, "run_times": {"relaxation_and_ground_state": ["The learned potential PET-MAD, first guess at the structure, which DFT may not use (12 atoms): 16 s on 4 vCPUs (Intel Xeon).", "r²SCAN+rVV10 single point, 3 runs (12 atoms): from 15 s (16 k-points) to 31 s (24 k-points, spin-polarised) on 4 vCPUs (Intel Xeon), summing to 75 s.", "r²SCAN+rVV10 relaxation, 5 runs (12 atoms): from 9 s (24 k-points, 6 steps) to 21 s (24 k-points, 9 steps) on 16 vCPUs (Intel Xeon), summing to 69 s.", "r²SCAN+rVV10 relaxation (12 atoms, 16 k-points, 5 steps): 27 s on 4 vCPUs (Intel Xeon).", "r²SCAN+rVV10 single point with band energies, 2 runs (12 atoms, 24 k-points): 6 s (bands at 33 k-points) and 23 s (bands at 69 k-points) on 16 vCPUs.", "r²SCAN+rVV10+SOC single point with band energies, 2 runs (12 atoms, 16 k-points): 11 s (bands at 13 k-points) and 17 s (with a search for the band edges over many further k-points) on 16 vCPUs (Intel Xeon).", "Together these used 41 vCPU-minutes."]}}